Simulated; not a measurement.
{"formula": "FrNi(SeO4)2", "space_group": "P-1", "property": "magnetic ground state among collinear orders", "method": {"name": "r²SCAN+U (U = 2.4 eV on Ni)", "program": "dft", "known_error": "On oxides and halides with a U in our tests, it told rightly whether a magnet has a net moment or is an antiferromagnet in 158 of 184, missed measured ordered moments by 0.3 μB on average, and gave an order to 10 of 11 that really have none."}, "notes": ["The moments are spins alone, and a site's is that within a sphere whose radius is about 0.4 of its atom's shortest bond.", "A label such as O3 counts that element's sites, in the structure's order.", "The values with spin–orbit coupling rest on a further run, with no atom moved and the spins started along c. All the others leave it out.", "Nearly all the compounds of Fr from which the hull is built are copies of like elements' compounds, so a missing competing phase is likelier than usual.", "In our tests on oxides, the gap in r²SCAN with a U missed measured ones by 0.5 eV on average, and was about as often too wide as too narrow."], "caution": "Some of these results are doubtful; see the notes after them.", "structure": {"cell": {"a": 4.843, "b": 4.917, "c": 9.747, "alpha": 89.72, "beta": 75.94, "gamma": 61.76}, "sites": [["Fr", "1a", 0, 0, 0], ["Ni", "1g", 0, 0.5, 0.5], ["Se", "2i", 0.462, 0.7654, 0.3231], ["O", "2i", 0.1116, 0.7547, 0.3776], ["O", "2i", 0.2438, 0.5248, 0.6208], ["O", "2i", 0.4052, 0.1103, 0.3715], ["O", "2i", 0.4267, 0.3063, 0.8498]], "relaxed_in": "r²SCAN+U (U = 2.4 eV on Ni)", "starting_structure": "a guess, made by putting other elements into another crystal's structure, with its cell estimated from like compounds, by learned potentials and a fit to DFT's volumes"}, "values": {"magnetic_order": "antiferromagnetic", "kind_of_order_is_decided_in_this_method": false, "net_moment_μB_per_formula_unit": 0.0, "site_moments_μB": {"Ni": [1.12, -1.12], "O3": [0.05, -0.05], "O1": [0.05, -0.05], "O2": [0.04, -0.04]}, "with_spin_orbit": {"sizes_of_spin_moments_μB": {"Ni": 1.11}}, "without_it_on_the_same_k_points": {"sizes_of_spin_moments_μB": {"Ni": 1.12}}, "list_of_orders_from_another_structure_or_filling": [{"order": "the ground state's order (spins opposed in all of the Ni–Ni pairs at 4.84 Å, all at 4.92 Å and all at 9.75 Å)", "energy_meV_per_magnetic_atom": -0.8}, {"order": "spins opposed in all of the Ni–Ni pairs at 4.84 Å, all at 4.92 Å and none at 9.75 Å", "energy_meV_per_magnetic_atom": -0.8}, {"order": "spins opposed in none of the Ni–Ni pairs at 4.84 Å, all at 4.92 Å and none at 9.75 Å", "energy_meV_per_magnetic_atom": -0.2}, {"order": "spins opposed in none of the Ni–Ni pairs at 4.84 Å, none at 4.92 Å and all at 9.75 Å", "energy_meV_per_magnetic_atom": 0.0}, {"order": "parallel spins", "energy_meV_per_magnetic_atom": 0}]}, "ground_state": {"method": "r²SCAN+U", "program": "dft", "energy_above_hull_meV_per_atom": 58}, "notes_on_the_results": {"notes": ["By their coarse meshes of k-points, the list's energies can be several meV off.", "The runs in the list of orders had another structure, spin state or filling of the orbitals than the ground state, so their energies don't measure the coupling of its spins.", "The crystal's relaxation began in space group R-3 with 12 atoms in the primitive cell, and didn't keep that symmetry.", "The magnetic order is undecided, since the lowest states are too close to rank with confidence. One of them has a net moment of 1.0 μB per formula unit, and the values are for another. Spins are opposed in all of the Ni–Ni pairs at 4.84 Å and in all at 4.92 Å. The spins form alternating (111) layers, 4.0 Å apart.", "This is the lowest state found from 14 collinear starts. The list's distances and energies, per Ni, are from rougher runs with fewer k-points, on one structure close to the final one. With the two compared states relaxed and with the full k-points, this state lies 0.8 meV per Ni below parallel spins. In the rougher runs, an opposed order at −0.8 meV per Ni has a gap in r²SCAN+U that is 0.11 eV wider than parallel spins'. The list leaves out further states, from +0.5 up.", "The starting structure's symmetry leaves electrons in a partly filled degenerate level, so strains that split it were tried too, and led to this state.", "Parallel spins gain 128 meV per Ni on leaving the crystal's symmetry, under which the electrons share a degenerate level's orbitals equally. That comes from filling some of those orbitals rather than others, together with the distortion, and mostly from the filling if the atoms hardly move. The comparison of the orders allows for it.", "The electrons with a U may settle in several states, and this is the lowest that a search found in this cell. A run that starts from free atoms' orbitals, with high parallel spins, ends instead in another insulating state with moments of 2.1 μB. Before DFT's relaxation, which may have begun from a structure that a learned potential had relaxed, that lies 10 meV per atom above the lowest state that a search of the orbitals finds."]}}